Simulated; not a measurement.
{"series": "The residual resistivity of amorphous silicides", "what_changes": "the compound", "about": "These values are gathered from the members' own records, and the series may have further members that aren't given here. A pair of members is compared in the methods that have both. The methods disagree on it if two put it in opposite orders, each by more than any stated margin, and it's otherwise too close to tell if one is within that margin. Signs are counted likewise. A percentage is null where the mean size is within the margin. Agreement between methods doesn't show that they're right.", "quantities": [{"quantity": "the residual resistivity, in µΩ·cm", "methods_and_checks": ["The Kubo–Greenwood formula on plane-wave DFT in VASP, with our own extrapolation from an added scattering rate η to none, in three glasses of about 140 atoms that a learned potential quenched, with their atoms at rest after relaxations by a learned potential and then PBEsol. The cells' scatter leaves a value unsure by several per cent or more, in all the methods alike, so close members' order is unsure. We haven't tested the size of the glass's cell, or the speed of its quench. This method missed its lab check on glasses. r²SCAN (or PBEsol, for one with moments) was off by a factor of 1.5 on average, where our limit for passing is 1.35, against the measured resistivities of 14 amorphous alloys of transition metals with Si, Al or N. It was too low for 12 of them, and sevenfold too low for the richest in Si. It also put two of Ti with Si in the wrong order, among three pairs that differ only in composition. All were of two elements, only one had N, and none had Cu, Ru, Rh, Ir, B, C, O or two transition metals."], "members": [{"member": "CaSi", "note": "Above about 300 µΩ·cm, localisation and the functionals' too small gaps matter, so the true value may be far higher. It may even be an insulator, for which this method gives a finite value too.", "r²SCAN": 1140.0, "PBEsol": 908.0, "LDA": 903.0}, {"member": "CaSi2", "note": "In r²SCAN the cells have so few levels near the Fermi level that the extrapolation is doubtful. Above about 300 µΩ·cm, localisation and the functionals' too small gaps matter, so the true value may be far higher. In our lab check, glasses with 65% of Si or more came out too low, by up to sevenfold. The methods differ by over 30%.", "r²SCAN": 889.0, "PBEsol": 646.0, "LDA": 645.0}, {"member": "Co2Si", "note": "Its moments began parallel, and its electrons' spins never flip. Unaligned moments or spin–orbit coupling could raise the value. r²SCAN tends to overestimate metals' moments.", "PBEsol": 155.0, "r²SCAN": 180.0, "LDA": 152.0}, {"member": "CoSi", "note": "Its moments began parallel, and its electrons' spins never flip. Unaligned moments or spin–orbit coupling could raise the value. r²SCAN tends to overestimate metals' moments. Above about 300 µΩ·cm, localisation and the functionals' too small gaps matter, so the true value may be far higher.", "PBEsol": 282.0, "r²SCAN": 363.0, "LDA": 275.0}, {"member": "CoSi2", "note": "Above about 300 µΩ·cm, localisation and the functionals' too small gaps matter, so the true value may be far higher. In our lab check, glasses with 65% of Si or more came out too low, by up to sevenfold. A relaxation stopped early, with forces of up to 0.26 eV/Å and pressures of up to 0.4 GPa.", "r²SCAN": 325.0, "PBEsol": 288.0, "LDA": 283.0}, {"member": "Cr3Si", "note": "Its moments began parallel, and its electrons' spins never flip. Unaligned moments or spin–orbit coupling could raise the value. r²SCAN tends to overestimate metals' moments. It rests on only 1 of the three cells. ", "PBEsol": 142.0, "r²SCAN": 176.0, "LDA": 140.0}, {"member": "FeSi2", "note": "In r²SCAN the cells have so few levels near the Fermi level, in one spin, that the extrapolation is doubtful. Its moments began parallel, and its electrons' spins never flip. Unaligned moments or spin–orbit coupling could raise the value. r²SCAN tends to overestimate metals' moments. Above about 300 µΩ·cm, localisation and the functionals' too small gaps matter, so the true value may be far higher. It may even be an insulator, for which this method gives a finite value too. In our lab check, glasses with 65% of Si or more came out too low, by up to sevenfold. The methods differ by over 30%. ", "PBEsol": 780.0, "r²SCAN": 1100.0, "LDA": 744.0}, {"member": "Hf2Si", "note": "A relaxation stopped early, with forces of up to 0.10 eV/Å and pressures of up to 0.1 GPa.", "r²SCAN": 205.0, "PBEsol": 191.0, "LDA": 188.0}, {"member": "HfSi", "r²SCAN": 198.0, "PBEsol": 194.0, "LDA": 195.0}, {"member": "HfSi2", "note": "In our lab check, glasses with 65% of Si or more came out too low, by up to sevenfold.", "r²SCAN": 163.0, "PBEsol": 156.0, "LDA": 157.0}, {"member": "IrSi", "note": "Above about 300 µΩ·cm, localisation and the functionals' too small gaps matter, so the true value may be far higher.", "r²SCAN": 407.0, "PBEsol": 376.0, "LDA": 370.0}, {"member": "LaSi2", "note": "In our lab check, glasses with 65% of Si or more came out too low, by up to sevenfold.", "r²SCAN": 264.0, "PBEsol": 227.0, "LDA": 228.0}, {"member": "LuSi", "r²SCAN": 271.0, "PBEsol": 242.0, "LDA": 241.0}, {"member": "Mo3Si", "note": "A relaxation stopped early, with forces of up to 0.15 eV/Å and pressures of up to 0.1 GPa.", "r²SCAN": 139.0, "PBEsol": 133.0, "LDA": 131.0}, {"member": "Mo5Si3", "r²SCAN": 170.0, "PBEsol": 162.0, "LDA": 160.0}, {"member": "MoSi2", "note": "Above about 300 µΩ·cm, localisation and the functionals' too small gaps matter, so the true value may be far higher. In our lab check, glasses with 65% of Si or more came out too low, by up to sevenfold.", "r²SCAN": 432.0, "PBEsol": 388.0, "LDA": 384.0}, {"member": "NbSi2", "note": "In our lab check, glasses with 65% of Si or more came out too low, by up to sevenfold.", "r²SCAN": 210.0, "PBEsol": 201.0, "LDA": 201.0}, {"member": "Ni2Si", "PBEsol": 123.0, "r²SCAN": 125.0, "LDA": 121.0}, {"member": "Ni3Si", "note": "Its moments began parallel, and its electrons' spins never flip. Unaligned moments or spin–orbit coupling could raise the value. r²SCAN tends to overestimate metals' moments. A glass has some crystalline order, by its bonds' orientations or its Bragg peaks.", "PBEsol": 89.7, "r²SCAN": 92.7, "LDA": 88.1}, {"member": "NiSi", "r²SCAN": 171.0, "PBEsol": 161.0, "LDA": 158.0}, {"member": "NiSi2", "note": "In our lab check, glasses with 65% of Si or more came out too low, by up to sevenfold.", "r²SCAN": 163.0, "PBEsol": 148.0, "LDA": 146.0}, {"member": "OsSi", "note": "Above about 300 µΩ·cm, localisation and the functionals' too small gaps matter, so the true value may be far higher. A relaxation stopped early, with forces of up to 0.18 eV/Å and pressures of up to 0.2 GPa.", "r²SCAN": 388.0, "PBEsol": 358.0, "LDA": 351.0}, {"member": "Pd2Si", "r²SCAN": 155.0, "PBEsol": 157.0, "LDA": 156.0}, {"member": "PdSi", "r²SCAN": 158.0, "PBEsol": 154.0, "LDA": 153.0}, {"member": "Pt2Si", "note": "Even the perfect crystal changed its shape by 4% as it relaxed, from the one that another functional gave, and so may no longer have the named structure.", "r²SCAN": 157.0, "PBEsol": 159.0, "LDA": 158.0}, {"member": "PtSi", "r²SCAN": 213.0, "PBEsol": 205.0, "LDA": 204.0}, {"member": "Rh2Si", "r²SCAN": 144.0, "PBEsol": 142.0, "LDA": 142.0}, {"member": "RhSi", "note": "Above about 300 µΩ·cm, localisation and the functionals' too small gaps matter, so the true value may be far higher. A relaxation stopped early, with forces of up to 0.14 eV/Å and pressures of up to 0.2 GPa.", "r²SCAN": 328.0, "PBEsol": 312.0, "LDA": 309.0}, {"member": "Ru2Si", "r²SCAN": 181.0, "PBEsol": 170.0, "LDA": 168.0}, {"member": "RuSi", "note": "Above about 300 µΩ·cm, localisation and the functionals' too small gaps matter, so the true value may be far higher.", "r²SCAN": 407.0, "PBEsol": 370.0, "LDA": 364.0}, {"member": "ScSi", "r²SCAN": 239.0, "PBEsol": 224.0, "LDA": 226.0}, {"member": "Ta2Si", "r²SCAN": 184.0, "PBEsol": 176.0, "LDA": 173.0}, {"member": "TaSi2", "note": "In our lab check, glasses with 65% of Si or more came out too low, by up to sevenfold.", "r²SCAN": 189.0, "PBEsol": 179.0, "LDA": 179.0}, {"member": "Ti5Si3", "r²SCAN": 208.0, "PBEsol": 198.0, "LDA": 196.0}, {"member": "TiSi", "r²SCAN": 203.0, "PBEsol": 197.0, "LDA": 197.0}, {"member": "TiSi2", "note": "In our lab check, glasses with 65% of Si or more came out too low, by up to sevenfold.", "r²SCAN": 180.0, "PBEsol": 174.0, "LDA": 175.0}, {"member": "V3Si", "note": "Its moments began parallel, and its electrons' spins never flip. Unaligned moments or spin–orbit coupling could raise the value. r²SCAN tends to overestimate metals' moments.", "PBEsol": 156.0, "r²SCAN": 167.0, "LDA": 152.0}, {"member": "VSi2", "note": "Its moments began parallel, and its electrons' spins never flip. Unaligned moments or spin–orbit coupling could raise the value. r²SCAN tends to overestimate metals' moments. In our lab check, glasses with 65% of Si or more came out too low, by up to sevenfold. A relaxation stopped early, with forces of up to 0.09 eV/Å and pressures of up to 0.2 GPa.", "PBEsol": 198.0, "r²SCAN": 221.0, "LDA": 198.0}, {"member": "W5Si3", "r²SCAN": 172.0, "PBEsol": 165.0, "LDA": 164.0}, {"member": "WSi2", "note": "Above about 300 µΩ·cm, localisation and the functionals' too small gaps matter, so the true value may be far higher. In our lab check, glasses with 65% of Si or more came out too low, by up to sevenfold. A relaxation stopped early, with forces of up to 0.20 eV/Å and pressures of up to 0.1 GPa.", "r²SCAN": 315.0, "PBEsol": 289.0, "LDA": 287.0}, {"member": "YSi", "r²SCAN": 295.0, "PBEsol": 270.0, "LDA": 270.0}, {"member": "Zr2Si", "r²SCAN": 192.0, "PBEsol": 178.0, "LDA": 175.0}, {"member": "ZrSi", "r²SCAN": 203.0, "PBEsol": 199.0, "LDA": 199.0}, {"member": "ZrSi2", "note": "In our lab check, glasses with 65% of Si or more came out too low, by up to sevenfold.", "r²SCAN": 160.0, "PBEsol": 156.0, "LDA": 156.0}], "agreement": {"margin": 10.0, "all methods": {"on_each_member's_sign": {"agree": 44, "disagree": 0}, "on_each_pair's_order": {"agree": 809, "disagree": 7, "too_close_to_tell": 130}}, "PBEsol against r²SCAN": {"on_each_member's_sign": {"agree": 44, "disagree": 0}, "on_each_pair's_order": {"agree": 816, "disagree": 6, "too_close_to_tell": 124}, "mean_difference": -33.3, "mean_absolute_difference_as_percent_of_the_mean_size": 12.0, "mean_absolute_difference_in_changes_between_members_as_percent_of_their_mean_size": 25.1}, "LDA against r²SCAN": {"on_each_member's_sign": {"agree": 44, "disagree": 0}, "on_each_pair's_order": {"agree": 809, "disagree": 7, "too_close_to_tell": 130}, "mean_difference": -35.9, "mean_absolute_difference_as_percent_of_the_mean_size": 12.9, "mean_absolute_difference_in_changes_between_members_as_percent_of_their_mean_size": 26.7}}}]}